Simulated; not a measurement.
{"formula": "C15H14N2O3", "space_group": "Cc", "property": "relaxed structure and formation energy", "method": {"name": "r²SCAN+rVV10", "program": "dft", "known_error": "On molecular and organic crystals with hydrogen in our tests, none with a Hubbard U, it put 14 formation energies 0.1 eV per atom below their measured enthalpies, and made volumes 5% too small, on average. Its competing phases and elements may have used any of our builds. Put on one zero, their energies agreed within 0.13 meV per atom in nine of ten, but about one magnetic run in fifty ended in another state."}, "notes": ["The hull is built from a list of measured and predicted phases of these elements, in the same method. Most of those were relaxed by a learned potential and then loosely by DFT, which in a few left the potential's cell as it was.", "The formation energy leaves out zero-point energy, which matters with so much hydrogen.", "The cohesive energy is relative to free atoms, and not to free molecules.", "An organic compound can lie far above the hull and still keep, since its bonds change only over high barriers.", "The groups are judged by their atoms' distances, and leave out bonds to metals.", "A label such as C1 counts that element's sites, in the structure's order.", "The formation energy is relative to graphite, H₂ molecules, O₂ molecules and N₂ molecules.", "Our list of phases has no other structure of this formula, so none was compared."], "caution": "Some of these results are doubtful; see the notes after them.", "structure": {"cell": {"a": 10.246, "b": 14.425, "c": 8.38, "beta": 94.96}, "sites": [["C", "4a", 0, 0.0332, 0], ["C", "4a", 0.0043, 0.2163, 0.1161], ["C", "4a", 0.0127, 0.3106, 0.1629], ["C", "4a", 0.1469, 0.3112, 0.5652], ["C", "4a", 0.1496, 0.1429, 0.6508], ["C", "4a", 0.1713, 0.405, 0.6], ["C", "4a", 0.1781, 0.2431, 0.6827], ["C", "4a", 0.2254, 0.4317, 0.75], ["C", "4a", 0.2335, 0.2717, 0.8322], ["C", "4a", 0.2569, 0.3646, 0.8673], ["C", "4a", 0.3727, 0.0725, 0.2898], ["C", "4a", 0.4037, 0.2377, 0.3564], ["C", "4a", 0.4159, 0.1439, 0.4021], ["C", "4a", 0.4506, 0.3078, 0.4653], ["C", "4a", 0.4707, 0.1206, 0.5555], ["H", "4a", 0.0393, 0.1644, 0.2025], ["H", "4a", 0.044, 0.1312, 0.6427], ["H", "4a", 0.1037, 0.0489, 0.0296], ["H", "4a", 0.1483, 0.4557, 0.5065], ["H", "4a", 0.1848, 0.1205, 0.5381], ["H", "4a", 0.1948, 0.1, 0.7477], ["H", "4a", 0.2434, 0.5046, 0.7756], ["H", "4a", 0.2585, 0.2189, 0.9216], ["H", "4a", 0.2987, 0.3839, 0.9858], ["H", "4a", 0.3268, 0.2031, 0.1566], ["H", "4a", 0.3883, 0.0003, 0.3311], ["H", "4a", 0.4519, 0.478, 0.61], ["H", "4a", 0.4788, 0.0486, 0.591], ["H", "4a", 0.4898, 0.4714, 0.9258], ["O", "4a", 0.3212, 0.0883, 0.1532], ["O", "4a", 0.3513, 0.2624, 0.2125], ["O", "4a", 0.4371, 0.3946, 0.4067], ["N", "4a", 0.0604, 0.3416, 0.315], ["N", "4a", 0.0958, 0.2788, 0.4142]], "relaxed_in": "r²SCAN+rVV10", "before_relaxation": {"source": "a measured one from the Crystallography Open Database", "space_group": "Cc", "cell": {"a": 10.734, "b": 14.786, "c": 8.533, "beta": 97.05}, "sites": [["C", "4a", 0, 0.0402, 0], ["C", "4a", 0.0052, 0.2205, 0.1087], ["C", "4a", 0.0128, 0.312, 0.1526], ["C", "4a", 0.1485, 0.3139, 0.5535], ["C", "4a", 0.1526, 0.1491, 0.6349], ["C", "4a", 0.1717, 0.4044, 0.5891], ["C", "4a", 0.1784, 0.2476, 0.6685], ["C", "4a", 0.2237, 0.43, 0.7381], ["C", "4a", 0.2313, 0.2756, 0.8169], ["C", "4a", 0.2535, 0.365, 0.8524], ["C", "4a", 0.3734, 0.076, 0.2831], ["C", "4a", 0.4079, 0.237, 0.3503], ["C", "4a", 0.4168, 0.1461, 0.3935], ["C", "4a", 0.4535, 0.3037, 0.4599], ["C", "4a", 0.4699, 0.1226, 0.5451], ["H", "4a", 0.0353, 0.1761, 0.1808], ["H", "4a", 0.0638, 0.1384, 0.6262], ["H", "4a", 0.0879, 0.053, 0.024], ["H", "4a", 0.152, 0.4481, 0.5117], ["H", "4a", 0.1832, 0.1329, 0.5376], ["H", "4a", 0.1943, 0.1133, 0.7194], ["H", "4a", 0.2385, 0.4907, 0.7615], ["H", "4a", 0.2524, 0.2323, 0.8948], ["H", "4a", 0.2887, 0.3818, 0.9533], ["H", "4a", 0.3339, 0.2195, 0.1527], ["H", "4a", 0.3833, 0.0163, 0.3167], ["H", "4a", 0.4623, 0.4629, 0.5962], ["H", "4a", 0.4764, 0.0619, 0.5739], ["H", "4a", 0.4891, 0.4834, 0.9455], ["O", "4a", 0.324, 0.0897, 0.1469], ["O", "4a", 0.3568, 0.2639, 0.2062], ["O", "4a", 0.4412, 0.3896, 0.402], ["N", "4a", 0.0618, 0.3433, 0.3049], ["N", "4a", 0.0977, 0.2821, 0.4011]]}}, "values": {"formation_energy_eV_per_atom": -0.13, "energy_above_hull_meV_per_atom": 261, "cohesive_energy_eV_per_atom": 5.03, "band_gap_eV": 1.97, "gap_is_direct": true, "least_direct_gap_eV": 1.97, "density_g_per_cm3": 1.45, "volume_Å3_per_atom": 9.07, "magnetic_order": "none", "covalent_groups_of_non_metals_per_formula_unit": {"C15H14N2O3": 1}, "dimensions_of_bonding": 0, "is_polar": true, "nearest_neighbours_Å": {"H–O": 1.0, "C–H": 1.08, "C–O": 1.24, "N–N": 1.26, "C–C": 1.38}, "neighbours": {"C1": "3 H at 1.09 Å and 1 O at 1.42 Å", "C2, C6, C8, C9, C10 and C15": "1 H at 1.08 to 1.09 Å and 2 C at 1.38 to 1.42 Å (C–C–C 120 to 122°)", "C3 and C4": "2 C at 1.38 to 1.42 Å and 1 N at 1.40 to 1.41 Å", "C5": "3 H at 1.09 Å and 1 C at 1.49 Å", "C7 and C13": "3 C at 1.39 to 1.49 Å", "C11": "1 H at 1.10 Å, 1 O at 1.24 Å and 1 C at 1.44 Å (O–C–C 124°)", "C12 and C14": "1 O at 1.33 to 1.35 Å and 2 C at 1.38 to 1.42 Å", "H1, H2, H3, H4, H5, H6, H7, H8, H9, H11, H12, H13 and H14": "1 C at 1.08 to 1.10 Å", "H10": "1 O at 1.00 Å, facing 1 O at 1.66 Å (O–H···O 151°)", "O1": "1 C at 1.24 Å", "O2": "1 H at 1.00 Å and 1 C at 1.33 Å", "O3": "2 C at 1.35 and 1.42 Å (117° apart)", "N1 and N2": "1 N at 1.26 Å and 1 C at 1.40 to 1.41 Å (N–N–C 115°)"}, "lowest_mixture_of_other_formulas": [{"formula": "C", "share_of_atoms": 0.426}, {"formula": "NH3·H2O", "space_group": "Pbca", "share_of_atoms": 0.412, "formation_energy_eV_per_atom": -0.675}, {"formula": "H2O", "space_group": "R-3", "share_of_atoms": 0.088, "formation_energy_eV_per_atom": -1.067, "structure_is_from": "the Materials Project"}, {"formula": "CH4", "space_group": "I-43m", "share_of_atoms": 0.073, "formation_energy_eV_per_atom": -0.258, "structure_is_from": "the Materials Project"}], "energy_above_that_mixture_meV_per_atom": 261}, "measured": ["Measured at 293 K: a = 10.734 Å, b = 14.786 Å, c = 8.533 Å and β = 97.05° (Acta Crystallographica, Section C, 2004; COD 2013942). The relaxed volume is 8.2% smaller. In the measured cell, the relaxed fractional coordinates put every atom but H within 0.14 Å of its measured place, and every H within 0.31 Å. A measured place of H is often rough, above all where it was found with X-rays, which hardly see H and put it too near the atom that it is bonded to."], "notes_on_the_results": {"notes": ["DFT reaches this structure both by itself and after a learned potential has taken the relaxation's first steps. No distortion of lower symmetry was looked for, except any that an order of spins or orbitals brings, so the crystal may be unstable against one.", "Its volume ends 8% smaller than in the measured structure from which it began. The calculation leaves out thermal and zero-point expansion.", "The strongest bonds, judged by their lengths, form separate C₁₅H₁₄O₃N₂ groups, and the shortest contact between those is H–H at 2.05 Å. Between atoms other than H it is C–C at 3.17 Å.", "No moments survive from a start with parallel spins.", "The band gap is direct, at the zone-boundary point k = (0.5, 0.5, −0.5). The conduction bands are as low at a point near k = (0.52, 0, −0.49), to within 0.01 eV. Here k is in the reciprocal axes of the conventional cell.", "In our tests on crystals of molecules, so narrow a gap in r²SCAN+rVV10 was typically 25 to 40% narrower than HSE06's, which may itself be too narrow."]}, "run_times": {"relaxation_and_ground_state": ["The learned potential PET-MAD, first guess at the structure, which DFT may not use (68 atoms): 63 s on 4 vCPUs (AMD EPYC).", "r²SCAN+rVV10 single point, 2 runs (68 atoms, 16 k-points, spin-polarised): 27 to 42 s each on 16 vCPUs (Intel Xeon).", "r²SCAN+rVV10 relaxation, 5 runs (68 atoms): from 36 s (12 k-points, 9 steps) to 2.2 min (75 k-points, 2 steps) on 16 vCPUs (Intel Xeon), summing to 5.6 min.", "r²SCAN+rVV10 single point with band energies, 2 runs (68 atoms, 16 k-points): 38 s (bands at 62 k-points) and 2.2 min (bands at 35 k-points) on 16 vCPUs (Intel Xeon).", "Together these used 2.6 vCPU-hours."]}}